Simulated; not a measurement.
{"material": "amorphous ErYO₃ on 4H-SiC", "family": "amorphous insulators on GaN and silicon carbide", "design": {"channel": "4H-SiC", "host": "Y", "guest": "Er", "share": 0.5, "nitrogen": 0}, "what": "one cell of amorphous ErYO₃", "formula": "Er20Y20O60", "method": "Quenched from the melt with the learned potential PET-MAD, which also gave the vibrations, and relaxed with its cell in r²SCAN (our DFT code). The gap with vibrations is from one snapshot, so its difference from the gap at rest is noisy. A gap is at Γ. It passes over one filled level for every 20 anions, and up to as many empty ones that are spread over fewer than ten atoms. The optical permittivity is from r²SCAN in VASP.", "check_against_measurements": {"summary": "Barriers for holes were compared with 18 photoemission values from three groups, mostly of simple oxides on GaN. A change of insulator within one group's values was 0.63 eV off, against 1.03 eV for predicting no change, but among the metal oxides alone it was hardly better than predicting no change. Barriers for electrons failed the same check (1.6 eV off, no better than no change), and oxynitrides, the interface's own dipole and the other properties are unchecked.", "properties": {"barrier for holes": {"bar": "missed, with an error in a change of 0.63 eV, where 0.5 was allowed and predicting no change gives 1.03", "least_change_taken_as_resolved": "0.65 eV"}}, "failed": {"barrier for electrons": "an error in a change of 1.63 eV, against a bar of 0.50 and 1.60 for predicting no change"}}, "known_limit": "Against 12 measured cases on GaN and SiC, ten of this method's conduction edges were within about 0.8 eV, as often high as low. MgO's was about 3 eV too low, and that of an oxide of Al and Ti 1.5 eV too high. So a change in the barrier for electrons between insulators was no better than predicting none. Where our DFT code holds a lanthanide's 4f shell in the core, it uses pslibrary's PAW files with an added f projector. That projector was set by agreement with VASP, so a repeat in VASP isn't wholly independent.", "caveats": ["The learned potential treated Er as Y. DFT has Er with its 4f shell in the core, so the edges leave out any 4f levels.", "By our own rule, a cell is partly crystallised if its cations' strongest Bragg peak is over half a perfect crystal's. Glassy ones have 0.15 to 0.4 of it, and some lie between.", "The hybrid's gaps of these glasses can miss those of real films by about 2 eV either way. Silica's is 9.9 eV against a measured 8.9 (Afanas'ev and Stesmans, 2000), and MgO's barriers on GaN are 2.3 eV for holes and 0.1 for electrons, against a measured 1.2 and 2.8 (Supardan and colleagues, 2019)."], "quench_ps": 13.8, "partly_crystallised": true, "density_g_cm3": 6.832, "optical_permittivity_zz": 3.766, "gap_ev": {"r2scan": 4.02, "hse06": 4.984, "dielectric_dependent_pbe0": 5.857, "dielectric_dependent_pbe0_with_vibrations": 5.64}, "cations": {"Er": {"anions_around": 6.1, "median_bond_angstrom": 2.268}, "Y": {"anions_around": 6.15, "median_bond_angstrom": 2.277}}, "largest_force_left_ev_angstrom": 0.048, "structure_from_learned_potential": {"lattice_angstrom": [[11.482, 0.0, 0.0], [0.0, 11.482, 0.0], [0.0, 0.0, 11.482]], "sites_fractional": [["O", 0.2342, 0.705, 0.9023], ["Er", 0.9514, 0.3267, 0.4848], ["Er", 0.9564, 0.0672, 0.659], ["O", 0.5544, 0.2326, 0.6246], ["Er", 0.5259, 0.6566, 0.4399], ["O", 0.7926, 0.9678, 0.6255], ["Y", 0.8524, 0.5389, 0.0274], ["Er", 0.291, 0.3444, 0.6975], ["O", 0.5847, 0.3137, 0.3288], ["Y", 0.8126, 0.6262, 0.5468], ["Y", 0.4667, 0.9789, 0.2093], ["O", 0.067, 0.1811, 0.0811], ["O", 0.8112, 0.1483, 0.1019], ["O", 0.6496, 0.5149, 0.5105], ["O", 0.29, 0.2108, 0.8489], ["Er", 0.5176, 0.8153, 0.6971], ["O", 0.4224, 0.4567, 0.7799], ["O", 0.1024, 0.9344, 0.9844], ["Er", 0.9784, 0.7983, 0.0726], ["O", 0.3199, 0.8701, 0.1467], ["O", 0.5252, 0.369, 0.0432], ["Er", 0.458, 0.2382, 0.4533], ["O", 0.2138, 0.8841, 0.3929], ["O", 0.3281, 0.121, 0.1476], ["O", 0.3498, 0.9093, 0.8064], ["O", 0.0171, 0.1338, 0.4923], ["O", 0.9298, 0.4447, 0.6485], ["O", 0.0214, 0.4693, 0.1394], ["O", 0.4064, 0.6947, 0.5886], ["Y", 0.656, 0.9982, 0.9764], ["Y", 0.8154, 0.8395, 0.7838], ["Y", 0.4467, 0.4633, 0.2034], ["O", 0.6784, 0.4008, 0.829], ["O", 0.773, 0.1392, 0.8662], ["O", 0.759, 0.3951, 0.1424], ["O", 0.3457, 0.3432, 0.3228], ["Y", 0.7154, 0.4426, 0.3268], ["O", 0.1543, 0.4552, 0.8575], ["Er", 0.174, 0.0017, 0.1479], ["Y", 0.2549, 0.4802, 0.4451], ["O", 0.8564, 0.6753, 0.174], ["O", 0.992, 0.6387, 0.9416], ["O", 0.1032, 0.3783, 0.3722], ["Y", 0.6657, 0.729, 0.1643], ["Er", 0.9416, 0.0611, 0.3249], ["O", 0.8776, 0.4914, 0.4076], ["Y", 0.0336, 0.5712, 0.7529], ["Y", 0.2666, 0.7384, 0.2794], ["Er", 0.0979, 0.7836, 0.5161], ["O", 0.8962, 0.3549, 0.96], ["Y", 0.6821, 0.1611, 0.2623], ["Y", 0.2008, 0.2767, 0.2299], ["O", 0.4061, 0.4029, 0.5493], ["Er", 0.5706, 0.4135, 0.6571], ["O", 0.933, 0.7294, 0.4446], ["O", 0.7644, 0.0073, 0.3394], ["Y", 0.9979, 0.5966, 0.2991], ["Y", 0.3898, 0.783, 0.9799], ["O", 0.5713, 0.1205, 0.1077], ["O", 0.6414, 0.9089, 0.8116], ["O", 0.1956, 0.4892, 0.6301], ["O", 0.8252, 0.897, 0.9873], ["Y", 0.9266, 0.3028, 0.1532], ["Er", 0.6455, 0.9324, 0.4622], ["O", 0.9982, 0.9382, 0.1986], ["O", 0.5548, 0.8663, 0.0733], ["Er", 0.9394, 0.0634, 0.9621], ["O", 0.1534, 0.639, 0.4038], ["Er", 0.1534, 0.8707, 0.8065], ["Er", 0.312, 0.621, 0.7338], ["Y", 0.1301, 0.2843, 0.9303], ["Er", 0.4124, 0.2182, 0.0086], ["Er", 0.3979, 0.0805, 0.7378], ["Er", 0.5354, 0.5285, 0.9291], ["O", 0.5538, 0.8199, 0.3258], ["O", 0.4762, 0.6873, 0.8356], ["O", 0.9682, 0.9414, 0.8022], ["O", 0.1228, 0.9548, 0.6218], ["Er", 0.6724, 0.1008, 0.7026], ["O", 0.0131, 0.1902, 0.8083], ["O", 0.3744, 0.5894, 0.3347], ["Y", 0.1948, 0.0575, 0.4787], ["O", 0.6016, 0.5778, 0.2636], ["O", 0.1402, 0.1129, 0.3036], ["O", 0.1238, 0.6921, 0.164], ["O", 0.3079, 0.1733, 0.5822], ["Er", 0.8608, 0.3197, 0.7742], ["O", 0.6804, 0.6223, 0.0078], ["O", 0.5299, 0.0745, 0.365], ["O", 0.1396, 0.7163, 0.6885], ["O", 0.6521, 0.7585, 0.5583], ["Y", 0.1763, 0.5602, 0.0253], ["O", 0.8563, 0.249, 0.3281], ["O", 0.5289, 0.1297, 0.8698], ["Y", 0.6954, 0.2797, 0.9927], ["O", 0.5239, 0.9899, 0.6144], ["O", 0.8738, 0.6771, 0.714], ["O", 0.2641, 0.3648, 0.0697], ["O", 0.8237, 0.2155, 0.6241], ["O", 0.3943, 0.6013, 0.0676]]}, "structure_after_r2scan": {"lattice_angstrom": [[11.509, 0.409, 0.054], [0.409, 11.327, -0.038], [0.054, -0.038, 11.357]], "sites_fractional": [["O", 0.2399, 0.7047, 0.8956], ["Er", 0.9609, 0.3305, 0.4816], ["Er", 0.947, 0.066, 0.6593], ["O", 0.5501, 0.2323, 0.623], ["Er", 0.5277, 0.6613, 0.4382], ["O", 0.7923, 0.9651, 0.6259], ["Y", 0.8621, 0.5373, 0.0284], ["Er", 0.2972, 0.3532, 0.706], ["O", 0.5789, 0.3176, 0.3282], ["Y", 0.8091, 0.6255, 0.5496], ["Y", 0.4604, 0.982, 0.2092], ["O", 0.0638, 0.1691, 0.0647], ["O", 0.8119, 0.1448, 0.105], ["O", 0.6496, 0.514, 0.5147], ["O", 0.2881, 0.212, 0.8465], ["Er", 0.5225, 0.8149, 0.6978], ["O", 0.4243, 0.4605, 0.7826], ["O", 0.0983, 0.9276, 0.9863], ["Er", 0.9829, 0.7963, 0.0778], ["O", 0.3158, 0.8744, 0.1467], ["O", 0.5255, 0.3653, 0.0397], ["Er", 0.4546, 0.2407, 0.4556], ["O", 0.2041, 0.8934, 0.3914], ["O", 0.3206, 0.1246, 0.1433], ["O", 0.3487, 0.9096, 0.8033], ["O", 0.0101, 0.1346, 0.496], ["O", 0.9449, 0.4319, 0.648], ["O", 0.0333, 0.4457, 0.1431], ["O", 0.4105, 0.7046, 0.5873], ["Y", 0.6528, 0.9939, 0.9754], ["Y", 0.8216, 0.8352, 0.7863], ["Y", 0.4565, 0.4609, 0.2083], ["O", 0.6758, 0.3991, 0.825], ["O", 0.7682, 0.132, 0.8686], ["O", 0.7628, 0.3969, 0.1429], ["O", 0.3427, 0.3461, 0.3212], ["Y", 0.7186, 0.4332, 0.334], ["O", 0.1579, 0.4462, 0.8505], ["Er", 0.1655, 0.011, 0.145], ["Y", 0.2605, 0.4881, 0.4482], ["O", 0.8622, 0.6747, 0.1748], ["O", 0.0004, 0.6361, 0.9444], ["O", 0.1045, 0.3959, 0.383], ["Y", 0.666, 0.7243, 0.1661], ["Er", 0.9389, 0.059, 0.3341], ["O", 0.8759, 0.4929, 0.4078], ["Y", 0.0411, 0.5708, 0.7478], ["Y", 0.2612, 0.7418, 0.2751], ["Er", 0.0934, 0.7931, 0.5159], ["O", 0.8994, 0.3502, 0.9559], ["Y", 0.6773, 0.1564, 0.2615], ["Y", 0.1969, 0.2926, 0.2248], ["O", 0.4101, 0.4099, 0.5512], ["Er", 0.5698, 0.4118, 0.6542], ["O", 0.9337, 0.7277, 0.4574], ["O", 0.7667, 0.0071, 0.3466], ["Y", 0.0037, 0.5896, 0.305], ["Y", 0.389, 0.7852, 0.979], ["O", 0.5654, 0.1182, 0.1092], ["O", 0.6437, 0.9011, 0.8111], ["O", 0.2039, 0.5025, 0.6338], ["O", 0.8305, 0.8947, 0.9878], ["Y", 0.9269, 0.2899, 0.1551], ["Er", 0.6443, 0.9328, 0.4627], ["O", 0.0069, 0.9332, 0.2084], ["O", 0.5518, 0.8646, 0.0721], ["Er", 0.9358, 0.0584, 0.9568], ["O", 0.1546, 0.6495, 0.4044], ["Er", 0.1547, 0.8744, 0.8046], ["Er", 0.3195, 0.6302, 0.7282], ["Y", 0.1169, 0.2789, 0.9211], ["Er", 0.4092, 0.2217, 0.0065], ["Er", 0.3925, 0.0789, 0.7357], ["Er", 0.5394, 0.5282, 0.9286], ["O", 0.5583, 0.8221, 0.3272], ["O", 0.4815, 0.6859, 0.8314], ["O", 0.9693, 0.9369, 0.7985], ["O", 0.1262, 0.9631, 0.623], ["Er", 0.667, 0.1001, 0.7064], ["O", 0.0039, 0.1823, 0.8036], ["O", 0.3788, 0.595, 0.3376], ["Y", 0.1917, 0.0665, 0.4786], ["O", 0.6046, 0.5761, 0.2671], ["O", 0.1211, 0.1338, 0.2975], ["O", 0.1259, 0.6788, 0.1634], ["O", 0.3059, 0.1826, 0.5798], ["Er", 0.8567, 0.3234, 0.7688], ["O", 0.6829, 0.6137, 0.0088], ["O", 0.5281, 0.0758, 0.3655], ["O", 0.1353, 0.7242, 0.6866], ["O", 0.651, 0.7587, 0.555], ["Y", 0.1874, 0.5549, 0.0168], ["O", 0.8521, 0.2498, 0.3329], ["O", 0.522, 0.1233, 0.8642], ["Y", 0.7, 0.2821, 0.9933], ["O", 0.5248, 0.9901, 0.6158], ["O", 0.8638, 0.6601, 0.7238], ["O", 0.2689, 0.3657, 0.0629], ["O", 0.8083, 0.2154, 0.6313], ["O", 0.4002, 0.6016, 0.0656]]}, "run_times": ["r²SCAN and HSE06 on the channel's crystal in our DFT code (8 atoms): 8 s on 16 vCPUs (Intel Xeon).", "melt, quench and vibrations of the glass with PET-MAD, 6 runs (100 atoms): 722 to 1,623 s each on 4 vCPUs (Intel Xeon).", "r²SCAN relaxation of the glass in our DFT code, 6 runs (100 atoms): 269 to 690 s each on 16 vCPUs (Intel Xeon).", "levels of the glass in our DFT code, once with HSE06 and twice with dielectric-dependent PBE0, 6 runs (100 atoms): 216 to 736 s each on 16 vCPUs (AMD EPYC, Intel Xeon).", "melt and quench of the insulator on the channel with PET-MAD, 10 runs (270 atoms): 977 to 1,685 s each on 16 vCPUs (AMD EPYC, Intel Xeon).", "r²SCAN relaxation of the stack in our DFT code, 10 runs (366 atoms): 201 to 440 s each on 16 vCPUs (AMD EPYC, Intel Xeon)."]}